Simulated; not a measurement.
{"formula": "LiSrAlF6", "space_group": "P-31c", "property": "Seebeck coefficient against doping and temperature", "of": {"carriers": "holes"}, "method": {"name": "Boltzmann equation at a constant relaxation time, on r²SCAN's bands with spin–orbit coupling", "program": "The DFT code and BoltzTraP2 26.3.1", "known_error": "In our only tests with gaps over 1 eV in r²SCAN, on three oxides and TiCoSb, whose gaps reach 2.2 eV, it fell short of all 14 measured coefficients, typically by a third. Our checks add no k-points between the lines that a note describes, so a value can occasionally be off by several times what they show, above all where many bands cross near an edge, as in a supercell."}, "notes": ["Each mass is that of one parabolic band with as many holes and the same conductivity or Seebeck coefficient.", "The values without an axis are for grains of all orientations side by side.", "While one sign of carrier conducts, the coefficient depends on how the relaxation time changes with energy, and not on its length. The second set of values has scattering in proportion to the density of states, which in doped crystals missed measurements by more, nearly always falling short, and sometimes had the wrong sign.", "Doping only moves the Fermi level in the static crystal's bands, which is crude at 10²¹ per cm³. Phonon drag and polarons are left out, and whether the crystal can be so doped or so heated isn't calculated.", "The remaining notes are on the crystal's structure and ground state.", "The gap of a halide in r²SCAN is typically 25 to 35% too narrow, by our tests."], "caution": "Some of these results are doubtful; see the notes after them.", "values": {"net_doping_per_cm3": [1e+18, 1e+19, 1e+20, 1e+21], "seebeck_coefficient_microvolt_per_K": {"300 K": [872, 673, 475, 279], "600 K": [940, 742, 543, 345], "900 K": [970, 772, 573, 375]}, "seebeck_coefficient_with_scattering_by_density_of_states_microvolt_per_K": {"300 K": [837, 639, 441, 248], "600 K": [956, 757, 559, 363], "900 K": [1003, 805, 606, 409]}, "seebeck_coefficient_by_axis_microvolt_per_K": {"a": {"300 K": [874, 675, 477, 282], "600 K": [956, 757, 559, 361], "900 K": [989, 791, 592, 394]}, "c": {"300 K": [null, null, null, null], "600 K": [null, null, null, null], "900 K": [null, null, null, null]}}, "conductivity_over_relaxation_time_1e18_per_ohm_m_s": {"300 K": [0.0009, 0.009, 0.089, 0.85], "600 K": [0.00059, 0.0059, 0.058, 0.57], "900 K": [0.00049, 0.0049, 0.049, 0.49]}, "conductivity_over_relaxation_time_by_axis_1e18_per_ohm_m_s": {"a": {"300 K": [0.00073, 0.0073, 0.072, 0.68], "600 K": [0.00051, 0.0051, 0.051, 0.51], "900 K": [0.00047, 0.0047, 0.047, 0.47]}, "c": {"300 K": [null, null, null, null], "600 K": [null, null, null, null], "900 K": [null, null, null, null]}}, "fermi_level_below_the_valence_band_top_eV": {"300 K": [-0.22, -0.16, -0.1, -0.04], "600 K": [-0.48, -0.36, -0.24, -0.12], "900 K": [-0.75, -0.57, -0.4, -0.21]}, "conductivity_mass_in_electron_masses": {"300 K": [31, 31, 32, 33], "600 K": [48, 48, 48, 49], "900 K": [57, 57, 57, 58]}, "seebeck_mass_in_electron_masses": {"300 K": [19, 19, 19, 19], "600 K": [16, 16, 16, 16], "900 K": [13, 13, 13, 13]}, "highest_power_factor_over_relaxation_time_1e10_W_per_m_K2_s": {"300 K": 6.6, "600 K": 6.8, "900 K": 6.8}, "doping_at_that_power_factor_per_cm3": {"300 K": 1e+21, "600 K": 1e+21, "900 K": 1e+21}, "seebeck_coefficient_at_that_power_factor_microvolt_per_K": {"300 K": 279, "600 K": 345, "900 K": 375}, "gap_of_these_bands_eV": 8.35}, "structure": {"cell": {"a": 5.06, "c": 10.295}, "sites": [["Li", "2c", "1/3", "2/3", 0.25], ["Sr", "2b", 0, 0, 0], ["Al", "2d", "2/3", "1/3", 0.25], ["F", "12i", 0.029, 0.3862, 0.6491]], "relaxed_in": "r²SCAN", "starting_structure": "a calculated one from the Materials Project"}, "ground_state": {"method": "r²SCAN", "program": "dft", "energy_above_hull_meV_per_atom": 0, "magnetic_order": "none"}, "notes_on_the_results": {"notes": ["The holes are so heavy that they may hop rather than move in bands, which the calculation assumes.", "The bands have a gap of 8.35 eV, against a gap of 8.35 eV without spin–orbit coupling.", "Within 0.3 eV of their top, the valence bands have maxima at a point near k = (0.21, 0.21, 0.36) (6 valleys), at L (one valley, 0.04 eV lower), at M (one valley, 0.06 eV lower), at M (one valley, 0.09 eV lower) and further off at other points. Here k is in the reciprocal axes of the conventional cell. Valleys with a barrier of under 15 meV between them count as one. Where two bands cross, the interpolation can make the crossing look like a valley.", "The sums count the calculated bands' states within 1.2 eV of the band edges, with BoltzTraP2's limit on the Fermi function's argument (fd._FD_XMAX) set to 60. For the second set, our script finds the mean squared velocity at each energy in bins of 0.005 meV, on up to eight randomly shifted k-meshes.", "BoltzTraP2 interpolated the bands from 175 k-points that symmetry leaves distinct, and misses further points near the edges by about 1 meV. The crystal's lattice planes lie up to 10.3 Å apart, so each k-point near a band edge was put on a line of 16 across the zone, at right angles to those planes. As a check, the sums were repeated with lines of half as many, and with a Fourier series that is smoother from one line to the next, each time with other random shifts. That changes the given tables of Seebeck coefficients and conductivities by 4% or less, with a coefficient's size taken as at least 86 μV/K and at most 500. Any that it changes by over 5%, or doesn't give, is null, as is an axis's coefficient wherever its conductivity is. So is any mass or power factor that rests on one, or itself changes by over 10%, or whose best doping isn't settled.", "The highest power factor is sought among the dopings of 10¹⁷ to 10²¹ per cm³ that give the coefficient the carriers' own sign, and leave the Fermi level within 0.5 eV of the gap. At 300, 600 and 900 K it is still rising at one of those limits."]}, "run_times": {"this_property": ["r²SCAN+SOC single point with band energies, 2 runs (18 atoms, 48 k-points): 17 s (bands at 35 k-points) and 20 s (bands at 56 k-points) on 16 vCPUs (Intel Xeon).", "r²SCAN+SOC single point with band energies (18 atoms, 48 k-points, bands at 130 k-points): 61 s on 16 vCPUs (Intel Xeon).", "BoltzTraP2, band interpolation and Boltzmann transport, 3 runs (18 atoms, 22 bands): from 57 s (175 irreducible k-points) to 70 s (91 irreducible k-points) on 4 vCPUs (Intel Xeon), summing to 3.2 min.", "BoltzTraP2, band interpolation and search for valleys (18 atoms, 22 bands, 51 irreducible k-points): 2 s on 4 vCPUs (Intel Xeon).", "Together these used 39 vCPU-minutes."]}}